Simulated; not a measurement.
{"formula": "Y3Ni4Al2", "space_group": "C2/m", "property": "surface energy and work function", "of": {"face": "(1 0 0)", "terminations": ["Ni, with Y at 0.39 Å beneath it as cut", "Y, with Ni at 0.82 Å beneath it as cut"]}, "method": {"name": "r²SCAN on a slab", "program": "dft", "known_error": "In our r²SCAN tests, work functions were 0.2 eV too low on average and up to 0.7 (37 faces of 16 crystals), and five elements' mean surface energies within 21% of measurement; compounds' are untested."}, "notes": ["The slab has no spin, so any moment that Ni would take up at the face is left out.", "The surface stress is rough: in our test on one face of a metal, it went from 0.8 to 1.9 N/m with the mesh and the thickness.", "The cut breaks 24.0 Y–Ni (2.79 to 3.20 Å), 15.0 Y–Al (3.09 to 3.38 Å), 3.0 Ni–Ni (2.56 Å) and 3.0 Y–Y (3.32 Å) bonds per nm², for the two new faces together.", "The slab's two sides differ, so its energy and stress are their means, and any pair of numbers is in the order of the terminations.", "The slab is bare and stoichiometric. A learned potential (PET-OMat) chose its cut and starting positions, from which r²SCAN relaxed it, with its middle held. A reconstruction may have been missed, and no other thickness was tried."], "structure": {"cell": {"a": 9.772, "b": 4.085, "c": 8.15, "beta": 97.93}, "sites": [["Y", "2a", 0, 0, 0], ["Y", "4i", 0.3747, 0, 0.6187], ["Ni", "4i", 0.0845, 0, 0.6347], ["Ni", "4i", 0.2663, 0, 0.913], ["Al", "4i", 0.3221, 0, 0.213]], "relaxed_in": "r²SCAN", "starting_structure": "a calculated one from the Open Quantum Materials Database", "slab": {"atoms": 27, "thickness_A": 14.5, "surface_cell": {"a": 4.09, "b": 8.15, "gamma": 90.0}}}, "values": {"mean_surface_energy_J_per_m2": 1.43, "work_function_eV": [3.4, 2.8], "mean_tensile_surface_stress_averaged_over_directions_N_per_m": 0.7, "outer_atoms_move_out_from_slab_middle_A": [{"Ni": -0.3}, {"Y": -0.33}]}, "ground_state": {"method": "r²SCAN", "program": "dft", "energy_above_hull_meV_per_atom": 0, "magnetic_order": "none"}, "notes_on_the_results": {"notes": ["Another cut of this face gives 1.42 J/m²."]}, "run_times": {"this_property": ["The learned potential PET-OMat, first guess at the structure, which DFT may not use (9 atoms): 7 s on 4 vCPUs (AMD EPYC).", "The learned potential PET-OMat, screening and relaxations of candidate slabs, 4 runs (at most 112 atoms): from 35 s (1 face) to 4.1 min (16 faces) on 16 vCPUs, summing to 6.3 min.", "r²SCAN relaxation in a fixed cell, 4 runs (cell with vacuum): from 16 s (18 atoms, 81 k-points, 5 steps) to 74 s (54 atoms, 27 k-points, 5 steps) on 16 vCPUs (AMD EPYC), summing to 2.5 min.", "r²SCAN single point, 8 runs: from 15 s (9 atoms, 1,764 k-points) to 2.1 min (54 atoms, 56 k-points, cell with vacuum) on 16 vCPUs, summing to 6.3 min.", "Together these used 4.0 vCPU-hours.", "These runs were for 4 cuts of its faces together."]}}